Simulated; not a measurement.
{"formula": "Ti2RhIrAs2", "space_group": "Pm", "property": "point defect", "of": {"defect": "N on As's site", "site": ["As", "1b", 0.1239, 0.5, 0.875]}, "method": {"name": "HSE06 supercell at one k-point, with the atoms held where r²SCAN left them after a search in PBEsol, and corrected for its size", "program": "VASP 6.6.1, with our DFT code for the band gap and the permittivities, and pydefect 0.10.1 for the correction"}, "notes": ["Each charge's spin was chosen at a k-point that splits degenerate levels, and in PBEsol unless another came close there, so a higher one may be the true one. An electron that might trap itself beside it wasn't sought. Only the nearest neighbours are listed, so longer bonds may be left out.", "The remaining notes are on the crystal's structure and ground state.", "The gap in r²SCAN is typically 20 to 30% too narrow, by our tests."], "caution": "Some of these results are doubtful; see the notes after them.", "structure": {"cell": {"a": 7.2, "b": 4.158, "c": 13.784, "beta": 100.03}, "sites": [["Ti", "1a", 0, 0, 0], ["Ti", "1a", 0.2481, 0, 0.7498], ["Ti", "1a", 0.4985, 0, 0.5006], ["Ti", "1a", 0.7496, 0, 0.2486], ["Ti", "1b", 0.0017, 0.5, 0.5008], ["Ti", "1b", 0.2491, 0.5, 0.2484], ["Ti", "1b", 0.4999, 0.5, 0.0008], ["Ti", "1b", 0.7517, 0.5, 0.751], ["Rh", "1a", 0.187, 0, 0.5628], ["Rh", "1a", 0.6875, 0, 0.0615], ["Rh", "1a", 0.9373, 0, 0.8132], ["Rh", "1b", 0.1865, 0.5, 0.0616], ["Ir", "1a", 0.4375, 0, 0.3124], ["Ir", "1b", 0.4377, 0.5, 0.813], ["Ir", "1b", 0.688, 0.5, 0.5627], ["Ir", "1b", 0.9373, 0.5, 0.3127], ["As", "1a", 0.1251, 0, 0.3755], ["As", "1a", 0.3745, 0, 0.1239], ["As", "1a", 0.6256, 0, 0.8752], ["As", "1a", 0.8759, 0, 0.6259], ["As", "1b", 0.1239, 0.5, 0.875], ["As", "1b", 0.374, 0.5, 0.625], ["As", "1b", 0.6247, 0.5, 0.375], ["As", "1b", 0.8744, 0.5, 0.1241]], "relaxed_in": "r²SCAN", "starting_structure": "a calculated one from the Open Quantum Materials Database"}, "values": {"host_band_gap_eV": 1.73, "stable_charges": [0, -1, -2, -3, -4], "transition_levels": [{"charges": "0/-1", "above_valence_band_eV": 0.75, "below_conduction_band_eV": 0.98}, {"charges": "-1/-2", "above_valence_band_eV": 0.97, "below_conduction_band_eV": 0.75}, {"charges": "-2/-3", "above_valence_band_eV": 1.18, "below_conduction_band_eV": 0.54}, {"charges": "-3/-4", "above_valence_band_eV": 1.31, "below_conduction_band_eV": 0.42}]}, "ground_state": {"method": "r²SCAN", "program": "our DFT code", "energy_above_hull_meV_per_atom": 0, "magnetic_order": "none"}, "notes_on_the_results": {"notes": ["Charges from +2 to −4 were calculated, in a supercell of 96 atoms whose images lie 11.0 Å apart. There, at one mean-value k-point, away from Γ, VASP relaxed 25 defect structures with PBEsol, and then, with r²SCAN, the best at each charge that the defect held. A relaxation stops, often at its first step in the second functional, once it is predicted to gain under 4 meV more in the first or 8 meV in the second, and that gain is counted. One that runs out of steps may have up to 50 meV left. The size correction (after Kumagai and Oba) uses a static permittivity of 24. Of three sites it is on the one that is lowest at a charge of 0, by 0.01 and 0.28 eV in PBEsol. Its other charges were started only there, and on another site its levels may differ. Of the eight sites that As has, only three were calculated.", "VASP then ran HSE06 on six of the defect's structures and on the perfect cell, with the atoms held. Those are the states that were stable in r²SCAN or might become so, and the hybrid hasn't tested any other charge. The valence-band top is the perfect cell's highest level, moved by r²SCAN's step from its k-point to the true top, and the gap of 1.7 eV is HSE06's by our DFT code. These values leave out spin–orbit coupling, which narrows the ground state's gap by 0.10 eV.", "As the Fermi level rises through the gap, the defect's charge goes from 0 to −1, then −2, then −3, then −4. (0/−1) lies 0.75 eV above the valence-band top and 0.98 eV below the conduction-band bottom. (−1/−2) lies 0.97 eV above the valence-band top and 0.75 eV below the conduction-band bottom. (−2/−3) lies 1.18 eV above the valence-band top and 0.54 eV below the conduction-band bottom. (−3/−4) lies 1.31 eV above the valence-band top and 0.42 eV below the conduction-band bottom. No positive state was found to be stable in the gap (though the crossing (+2/0) lies only 0.09 eV inside the valence band).", "Counting from the valence-band top, the study from r²SCAN's energies, in the same gap, has (0/−1) at 0.93 eV; (−1/−2) at 1.02 eV; (−2/−3) at 1.13 eV; (−3/−4) at 1.28 eV.", "At a charge of 0, it has 3 Rh at 2.45 to 2.50 Å, 1 Ir at 2.50 Å and 6 Ti at 2.84 to 2.91 Å, where As had 3 Rh at 2.54 Å, 1 Ir at 2.55 Å and 6 Ti at 2.92 to 2.95 Å. At a charge of −1, with one unpaired electron and 71% of the atoms' spin on four Ti, it has 3 Ti at 2.00 to 2.95 Å, 2 Rh at 2.15 to 2.69 Å and 1 Ir at 2.71 Å, where As had 3 Rh at 2.54 Å, 1 Ir at 2.55 Å and 6 Ti at 2.92 to 2.95 Å (of which 3 Ti are now 3.56 to 4.00 Å away and 1 Rh is now 3.87 Å away), and lies 1.3 Å off the site. At a charge of −2, with two unpaired electrons and 51% of the atoms' spin on three Ti, it has 3 Ti at 1.95 to 2.87 Å and 1 Rh at 2.13 Å, where As had 3 Rh at 2.54 Å, 1 Ir at 2.55 Å and 6 Ti at 2.92 to 2.95 Å (of which 3 Ti are now 3.58 to 4.05 Å away, 2 Rh are now 2.81 to 3.91 Å away and 1 Ir is now 2.82 Å away), and lies 1.4 Å off the site. At a charge of −3, with one unpaired electron and 32% of the atoms' spin on one Ti, it has 3 Ti at 1.93 to 2.87 Å and 1 Rh at 2.12 Å, where As had 3 Rh at 2.54 Å, 1 Ir at 2.55 Å and 6 Ti at 2.92 to 2.95 Å (of which 3 Ti are now 3.63 to 4.08 Å away, 2 Rh are now 2.80 to 3.97 Å away and 1 Ir is now 2.89 Å away), and lies 1.5 Å off the site. At a charge of −4, it has 3 Ti at 1.90 to 2.70 Å and 2 Rh at 2.15 to 2.67 Å, where As had 3 Rh at 2.54 Å, 1 Ir at 2.55 Å and 6 Ti at 2.92 to 2.95 Å (of which 3 Ti are now 3.62 to 4.08 Å away, 1 Rh is now 3.97 Å away and 1 Ir is now 3.05 Å away), and lies 1.5 Å off the site.", "The charges −1, −2 and −3 are stable by 0.11 eV at most, which is within this method's error, so they may not all be stable."], "on_the_method": {"known_error": "This sort of defect wasn't checked systematically, but donors' levels deeper than 0.1 eV were 0.3 eV from measured ones on average, and anion vacancies' 0.5 eV."}}, "run_times": {"this_property": ["Our DFT code, r²SCAN single point (24 atoms, 30 k-points): 29 s on 4 vCPUs (AMD EPYC).", "Our DFT code, HSE06 single point with band energies (24 atoms, 40 k-points, bands at 4 k-points): 4.5 min on 32 vCPUs (AMD EPYC).", "Our DFT code, r²SCAN single point with band energies (24 atoms, 48 k-points, bands at 4 k-points): 16 s on 16 vCPUs (AMD EPYC).", "Our DFT code, r²SCAN DFPT Γ-point phonons, permittivity and Born charges with their ground state (24 atoms, 70 k-points, further k-points of its own for the field's response): 5.5 min on 16 vCPUs (AMD EPYC).", "pydefect, finite-size charge corrections, 30 runs: 2 to 4 s each on 4 vCPUs, summing to 85 s.", "Its runs, timed or not, include those on the perfect crystal, and the semilocal search for the defect's structures."]}}